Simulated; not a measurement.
{"series": "on α-cristobalite SiO₂(101) with 4.9 single silanols per nm²: first a precursor of Zr binds at O–H and loses NMe₂ as HNMe₂; and in this step H₂O replaces the grafted group's NMe₂ with OH, releasing HNMe₂", "what_changes": "the rest of the precursor", "about": "These values are gathered from the members' own records, and the series may have further members that aren't given here. A pair of members is compared in the methods that have both. The methods disagree on it if two put it in opposite orders, each by more than any stated margin, and it's otherwise too close to tell if one is within that margin. Signs are counted likewise. A percentage is null where the mean size is within the margin. Agreement between methods doesn't show that they're right.", "quantities": [{"quantity": "the adsorption energy, in eV", "methods_and_checks": ["Plane-wave PAW DFT on slabs in the DFT code, with no zero-point terms. A learned potential proposed the structures, r²SCAN+rVV10 converged them, and any other method is a single point on those. This sort of step missed our check against measurements. Against 4 measured apparent activation energies, of silanes with silica's OH and of water with Al–CH₃, with zero-point terms added, r²SCAN+rVV10 was off by 0.27 eV on average (31% of their mean size), and too low in 2. On the same structures the error was 0.26 eV (30%) in HSE06-D3(BJ), 0.28 eV (33%) in rev-vdW-DF2, 0.48 eV (56%) in RPBE. Of 5 differences over 0.3 eV between those cases, r²SCAN+rVV10 had the right sign in 3, and was off by 0.45 eV (55%) on average. One reference was measured in supercritical CO₂, and one is our slope through two measured rates. No barrier of a metal precursor, or on a nitride, was checked. As a rough test of energies, one molecule's ligand exchanges in r²SCAN+rVV10 released this share of a whole cycle's measured heat, which includes the film's condensation: 72% for Al₂O₃. RPBE has no dispersion term, so can put a state that dispersion binds, as it does a large adsorbed molecule, far too high. The methods' agreement is therefore also counted without it."], "members": [{"member": "Zr(NMe₂)₄", "note": "Its own record lists a doubt. It counts from a metastable form of the surface, which other members may not. Its barrier is out of a deeper well, in which a bond has already changed.", "r²SCAN+rVV10": -0.79, "HSE06-D3(BJ)": -0.62, "rev-vdW-DF2": -0.64, "RPBE": -0.06, "ωB97M-V": -0.75}, {"member": "ZrCp(NMe₂)₃", "note": "Its own record lists a doubt.", "r²SCAN+rVV10": -0.72, "HSE06-D3(BJ)": -0.69, "rev-vdW-DF2": -0.66, "RPBE": -0.28, "ωB97M-V": -0.65}], "agreement": {"margin": 0.03, "all methods but RPBE": {"on_each_member's_sign": {"agree": 2, "disagree": 0}, "on_each_pair's_order": {"agree": 0, "disagree": 1}}, "all methods": {"on_each_member's_sign": {"agree": 2, "disagree": 0}, "on_each_pair's_order": {"agree": 0, "disagree": 1}}, "HSE06-D3(BJ) against r²SCAN+rVV10": {"on_each_member's_sign": {"agree": 2, "disagree": 0}, "on_each_pair's_order": {"agree": 0, "disagree": 1}, "mean_difference": 0.1, "mean_absolute_difference_as_percent_of_the_mean_size": 13.2, "mean_absolute_difference_in_changes_between_members_as_percent_of_their_mean_size": 200.0}, "rev-vdW-DF2 against r²SCAN+rVV10": {"on_each_member's_sign": {"agree": 2, "disagree": 0}, "on_each_pair's_order": {"agree": 0, "disagree": 0, "too_close_to_tell": 1}, "mean_difference": 0.105, "mean_absolute_difference_as_percent_of_the_mean_size": 13.9, "mean_absolute_difference_in_changes_between_members_as_percent_of_their_mean_size": 128.6}, "ωB97M-V against r²SCAN+rVV10": {"on_each_member's_sign": {"agree": 2, "disagree": 0}, "on_each_pair's_order": {"agree": 1, "disagree": 0}, "mean_difference": 0.055, "mean_absolute_difference_as_percent_of_the_mean_size": 7.3, "mean_absolute_difference_in_changes_between_members_as_percent_of_their_mean_size": 42.9}, "RPBE against r²SCAN+rVV10": {"on_each_member's_sign": {"agree": 2, "disagree": 0}, "on_each_pair's_order": {"agree": 0, "disagree": 1}, "mean_difference": 0.585, "mean_absolute_difference_as_percent_of_the_mean_size": 77.5, "mean_absolute_difference_in_changes_between_members_as_percent_of_their_mean_size": 414.3}}}, {"quantity": "the reaction energy, in eV", "methods_and_checks": ["Plane-wave PAW DFT on slabs in the DFT code, with no zero-point terms. A learned potential proposed the structures, r²SCAN+rVV10 converged them, and any other method is a single point on those. This sort of step missed our check against measurements. Against 4 measured apparent activation energies, of silanes with silica's OH and of water with Al–CH₃, with zero-point terms added, r²SCAN+rVV10 was off by 0.27 eV on average (31% of their mean size), and too low in 2. On the same structures the error was 0.26 eV (30%) in HSE06-D3(BJ), 0.28 eV (33%) in rev-vdW-DF2, 0.48 eV (56%) in RPBE. Of 5 differences over 0.3 eV between those cases, r²SCAN+rVV10 had the right sign in 3, and was off by 0.45 eV (55%) on average. One reference was measured in supercritical CO₂, and one is our slope through two measured rates. No barrier of a metal precursor, or on a nitride, was checked. As a rough test of energies, one molecule's ligand exchanges in r²SCAN+rVV10 released this share of a whole cycle's measured heat, which includes the film's condensation: 72% for Al₂O₃. RPBE has no dispersion term, so can put a state that dispersion binds, as it does a large adsorbed molecule, far too high. The methods' agreement is therefore also counted without it."], "members": [{"member": "Zr(NMe₂)₄", "note": "Its own record lists a doubt. It counts from a metastable form of the surface, which other members may not. Its barrier is out of a deeper well, in which a bond has already changed.", "r²SCAN+rVV10": -0.66, "HSE06-D3(BJ)": -0.62, "rev-vdW-DF2": -0.6, "RPBE": -0.94, "ωB97M-V": -0.68}, {"member": "ZrCp(NMe₂)₃", "note": "Its own record lists a doubt.", "r²SCAN+rVV10": -0.61, "HSE06-D3(BJ)": -0.62, "rev-vdW-DF2": -0.58, "RPBE": -0.93, "ωB97M-V": -0.65}], "agreement": {"margin": 0.03, "all methods but RPBE": {"on_each_member's_sign": {"agree": 2, "disagree": 0}, "on_each_pair's_order": {"agree": 0, "disagree": 0, "too_close_to_tell": 1}}, "all methods": {"on_each_member's_sign": {"agree": 2, "disagree": 0}, "on_each_pair's_order": {"agree": 0, "disagree": 0, "too_close_to_tell": 1}}, "HSE06-D3(BJ) against r²SCAN+rVV10": {"on_each_member's_sign": {"agree": 2, "disagree": 0}, "on_each_pair's_order": {"agree": 0, "disagree": 0, "too_close_to_tell": 1}, "mean_difference": 0.015, "mean_absolute_difference_as_percent_of_the_mean_size": 3.9, "mean_absolute_difference_in_changes_between_members_as_percent_of_their_mean_size": 100.0}, "rev-vdW-DF2 against r²SCAN+rVV10": {"on_each_member's_sign": {"agree": 2, "disagree": 0}, "on_each_pair's_order": {"agree": 0, "disagree": 0, "too_close_to_tell": 1}, "mean_difference": 0.045, "mean_absolute_difference_as_percent_of_the_mean_size": 7.1, "mean_absolute_difference_in_changes_between_members_as_percent_of_their_mean_size": 60.0}, "ωB97M-V against r²SCAN+rVV10": {"on_each_member's_sign": {"agree": 2, "disagree": 0}, "on_each_pair's_order": {"agree": 0, "disagree": 0, "too_close_to_tell": 1}, "mean_difference": -0.03, "mean_absolute_difference_as_percent_of_the_mean_size": 4.7, "mean_absolute_difference_in_changes_between_members_as_percent_of_their_mean_size": 40.0}, "RPBE against r²SCAN+rVV10": {"on_each_member's_sign": {"agree": 2, "disagree": 0}, "on_each_pair's_order": {"agree": 0, "disagree": 0, "too_close_to_tell": 1}, "mean_difference": -0.3, "mean_absolute_difference_as_percent_of_the_mean_size": 47.2, "mean_absolute_difference_in_changes_between_members_as_percent_of_their_mean_size": 80.0}}}]}